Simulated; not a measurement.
{"formula": "PrFeGe3", "space_group": "I4mm", "property": "vacancy", "of": {"defect": "Pr vacancy", "charge": 0}, "method": {"name": "r²SCAN supercell, relaxed in a fixed cell", "program": "our DFT code", "known_error": "In 25 pure metals the vacancy's energy was 0.3 eV from the measured one on average and up to 1.1 eV off; no alloy or metallic compound was checked, and of magnetic compounds only two oxides, whose O vacancies were 0.3 and 0.9 eV too high."}, "notes": ["Those differ slightly, which adds to the error of any difference between the runs, and can by itself fail a check.", "It is in a ferromagnetic supercell of 50 atoms that repeats every 9.8 Å.", "The 4f electrons of Pr are held in the core, so their moments are left out, and their number can't change beside a vacancy.", "In the compound the chemical potential of Pr is at most its element's, and wherever it is lower, the vacancy costs less by as much.", "The remaining notes are on the crystal's structure and ground state.", "Pr is calculated as trivalent, with its 4f electrons held in the core, so their moment and levels are left out. Its PAW file is pslibrary's, regenerated with an added f projector that was set by agreement with VASP.", "r²SCAN puts the magnetic metals Cr, Fe and Co too low in energy beside many of their compounds, so one that has been made can seem unstable, most of all where that element is among its competing phases.", "r²SCAN can give a metal moments that are too large, or that the real one lacks, and can choose the wrong order."], "caution": "The crystal's structure or ground state is in some doubt; see the notes after the results.", "structure": {"cell": {"a": 4.368, "c": 9.894}, "sites": [["Pr", "2a", 0, 0, 0], ["Fe", "2a", 0, 0, 0.3301], ["Ge", "2a", 0, 0, 0.5616], ["Ge", "4b", 0, 0.5, 0.2413]], "relaxed_in": "r²SCAN", "starting_structure": "a calculated one from the Materials Project"}, "values": {"formation_energy_with_its_atom_put_in_its_element_eV": 4.21, "the_same_with_no_atom_moved_eV": 4.47, "element_as": "double hcp Pr (space group P6_3/mmc)", "change_of_net_moment_without_4f_moments_muB": 0.4}, "ground_state": {"method": "r²SCAN", "program": "our DFT code", "energy_above_hull_meV_per_atom": 56, "magnetic_order_without_4f_moments": "ferromagnetic"}, "notes_on_the_results": {"notes": ["Relaxing moves the nearest atoms: 12 Ge by 0.03 to 0.19 Å inwards; 5 Fe by 0.02 Å outwards on average.", "A learned potential (PET-OMat) gave DFT its first guess, and found no other low minimum by pushing the atoms around this vacancy.", "The remaining notes are on the crystal's structure and ground state.", "Learned potentials relaxed some other structures of this formula and put them higher, and DFT didn't calculate them, so one may still be lower."]}, "run_times": {"this_property": ["The learned potential PET-OMat, relaxations of a supercell with a vacancy (49 atoms, 1 defect position): 28 s on 16 vCPUs (Intel Xeon).", "Our DFT code, r²SCAN relaxation in a fixed cell (49 atoms, 18 k-points, spin-polarised, 5 steps): 8 s on one H100 GPU.", "Our DFT code, r²SCAN relaxation in a fixed cell (50 atoms, 18 k-points, spin-polarised, 4 steps): 1.7 min on 16 vCPUs (AMD EPYC).", "Our DFT code, r²SCAN single point (5 atoms, 1,500 k-points, spin-polarised): 14 min on 4 vCPUs (Intel Xeon Platinum 8259CL).", "Our DFT code, r²SCAN single point (5 atoms, 180 k-points, spin-polarised): 18 s on 4 vCPUs (Intel Xeon 6975P-C).", "Our DFT code, r²SCAN single point (49 atoms, 18 k-points, spin-polarised): 97 s on 16 vCPUs (AMD EPYC).", "Our DFT code, r²SCAN single point (49 atoms, 150 k-points, spin-polarised): 8.4 min on 32 vCPUs (AMD EPYC).", "Together these used 6.4 vCPU-hours and 8 s of an H100.", "Its runs, timed or not, include those on the perfect crystal, but not any shared ones behind its element's energy."]}}